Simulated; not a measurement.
{"formula": "GaGeSbSe", "space_group": "P3m1", "property": "infrared spectrum", "method": {"name": "r²SCAN+rVV10, from the harmonic vibrations at Γ and the Born charges, with the response to a field in r²SCAN", "program": "dft", "known_error": "In our tests of r²SCAN on 200 measured infrared and Raman lines of 41 crystals, half of the frequencies were within 1.6% and nine in ten within 7%, soft ones worst, but no intensity was compared with a measurement."}, "notes": ["By symmetry, the optical modes are 3A1 + 3E, seen in both Raman and infrared spectra.", "Only a few kinds of bond are examined in naming a mode's motion, so it may also stretch others.", "The lines are at their harmonic, transverse frequencies. Stability away from Γ wasn't calculated. Intensities are areas, averaged over directions and for a mole of the formula as it's written. A relative one has the largest as 100. Brackets give the direction of the field that is absorbed. Only the main shares of the kinetic energy are given.", "The values leave out spin–orbit coupling."], "caution": "The crystal's structure or ground state is in some doubt; see the notes after the results.", "values": {"infrared_active_lines": 6, "strongest_line_cm-1": 189, "its_intensity_km_per_mol": 363, "total_intensity_km_per_mol": 401, "highest_polar_longitudinal_frequency_cm-1": 297, "lines": [{"frequency_cm-1": 52, "symmetry": "E (⊥ c)", "relative_intensity": 0, "raman_active": true, "kinetic_energy": "Se 28%, Ga 28%, Sb 28%"}, {"frequency_cm-1": 119, "symmetry": "A1 (∥ c)", "relative_intensity": 0, "raman_active": true, "kinetic_energy": "Se 52%, Sb 39%"}, {"frequency_cm-1": 189, "symmetry": "E (⊥ c)", "relative_intensity": 100, "raman_active": true, "kinetic_energy": "Ga 51%, Se 48%", "motion": "stretches Ga–Se"}, {"frequency_cm-1": 219, "symmetry": "A1 (∥ c)", "relative_intensity": 4, "raman_active": true, "kinetic_energy": "Ga 40%, Se 23%, Ge 19%"}, {"frequency_cm-1": 228, "symmetry": "E (⊥ c)", "relative_intensity": 4, "raman_active": true, "kinetic_energy": "Ge 63%, Sb 36%"}, {"frequency_cm-1": 296, "symmetry": "A1 (∥ c)", "relative_intensity": 2, "raman_active": true, "kinetic_energy": "Ge 56%, Ga 34%", "motion": "stretches Ga–Ge"}]}, "structure": {"cell": {"a": 3.956, "c": 8.052}, "sites": [["Ga", "1a", 0, 0, 0], ["Ge", "1a", 0, 0, 0.3001], ["Sb", "1b", "1/3", "2/3", 0.4577], ["Se", "1c", "2/3", "1/3", 0.8701]], "relaxed_in": "r²SCAN+rVV10", "starting_structure": "a calculated one from the Alexandria database"}, "ground_state": {"method": "r²SCAN+rVV10", "program": "dft", "energy_above_hull_meV_per_atom": 73, "magnetic_order": "none"}, "notes_on_the_results": {"notes": ["The Born charges, as means over directions and each element's atoms, are 2.04 for Ga, 0.29 for Ge, −0.22 for Sb and −2.11 for Se. A line's dipole needn't follow from the mean Born charges, since their principal values run from 0.96 to 2.58 for Ga, from −0.04 to 0.46 for Ge and from −2.74 to −0.85 for Se.", "The remaining notes are on the crystal's structure and ground state.", "In r²SCAN+rVV10, a gap as narrow as this crystal's is often half the real one, or less."]}, "run_times": {"this_property": ["r²SCAN+rVV10 finite-difference Γ-point phonons with their ground state (4 atoms, 450 k-points): 20 s on 16 vCPUs (AMD EPYC).", "r²SCAN DFPT permittivity and Born charges with their ground state (4 atoms, 450 k-points, 972-point k-mesh for the density and further k-points of its own for the field's response): 35 s on 16 vCPUs (AMD EPYC).", "Together these used 15 vCPU-minutes."]}}